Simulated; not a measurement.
{"formula": "GaP", "space_group": "F-43m", "property": "core-level shift in X-ray photoemission", "of": {"line": "P 2p", "reference": "CoP, in space group 62"}, "method": {"name": "r²SCAN without spin–orbit coupling, with a core electron taken out of one atom in a supercell of 32 atoms, and the valence electrons relaxed (ΔSCF). Our own script subtracts the reference crystal's result", "program": "VASP 6.6.1, with our DFT code and pydefect 0.10.1 for a charged supercell's images", "known_error": "In our tests on 31 lines of mostly covalent crystals with a gap and no oxygen or halogen, it missed the measured shifts by 0.3 eV on average, usually too high, and by about 0.9 in diamond, AlN and ZnS, while in ionic oxides most shifts were about 1 eV too high."}, "notes": ["The hole leaves the supercell charged. The screening part includes a correction of +0.26 eV for its periodic images, with the electrons' permittivity of 9.4 that our DFT code gives in r²SCAN.", "Counted from the valence band's top, as the known error's measurements of such crystals are too, a shift tells as much of that top as of the atom's charge. Counted from the Fermi level, as most spectra are, the line would lie higher by up to that top's real distance from the conduction band. The top is r²SCAN's, whose error differs between kinds of state, so a small shift between two crystals with unlike tops may be the functional's.", "A positive shift is a higher binding energy than the reference's. The initial-state part is from the level's depth in the ground state, and the screening part is positive where the hole is screened less well than in the reference. Satellites, vibrations and surfaces are left out.", "The level's depth is from the crystal's own cell, and the screening part from two runs of the supercell with the same settings, with the hole and without. There the hole's atom is a species of its own, and the others may have softer PAW files.", "The reference was calculated at its measured structure.", "The remaining notes are on the crystal's structure and ground state.", "The gap in r²SCAN is typically 20 to 30% too narrow, by our tests."], "structure": {"cell": {"a": 5.452}, "sites": [["Ga", "4a", 0, 0, 0], ["P", "4c", 0.25, 0.25, 0.25]], "relaxed_in": "r²SCAN", "starting_structure": "a measured one from the Crystallography Open Database"}, "values": {"binding_energy_from_the_valence_band_top_eV": 127.96, "binding_energy_shift_eV": -1.54, "initial_state_part_eV": -2.02, "screening_part_eV": 0.48, "counted_from": "the valence band's top", "reference_counted_from": "the Fermi level"}, "ground_state": {"method": "r²SCAN", "program": "our DFT code", "energy_above_hull_meV_per_atom": 0, "magnetic_order": "none"}, "run_times": {"this_property": ["Our DFT code, r²SCAN DFPT permittivity and Born charges with their ground state (2 atoms, 432 k-points, 432-point k-mesh for the density and further k-points of its own for the field's response): 8 s on 4 vCPUs (AMD EPYC).", "pydefect, image-charge correction: 2 s on 4 vCPUs (AMD EPYC).", "Its runs, timed or not, include those on its reference."]}}